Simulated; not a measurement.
{"layers_of": "acac", "formula": "C5H7O2", "series": "Only the coverage changes.", "abbreviations": {"acac": "acetylacetonate, C5H7O2"}, "face": "CsCl-type RuSi(110)", "about": "Part of a network of reactions for the thermal atomic layer deposition of RuSi on itself. The slab was cut from the crystal at rev-vdW-DF2's lattice (a = 2.931 Å), and is 6.3 Å thick, with its lowest 50% of atoms held and Ru and Si outermost. In rev-vdW-DF2 it had the lowest surface energy of 8 endings of 5 low-index faces that aren't polar, each in its smallest cell, at chemical potentials midway between those of the film's equilibria with its two neighbouring solids. In rev-vdW-DF2's tests of this slab with Cl, CO and an adatom, a finer k-mesh than the energies' moved an energy of adsorption by up to 0.03 eV (1.5%), a wider cell (where the site was the same) by 0.02 eV (1.1%), and more held layers by 0.04 eV (2.2%), where the percentages are of those energies' mean size. The film is taken to be this form of the crystal, though it may grow in another, or be amorphous.", "method": "Plane-wave PAW DFT in our DFT code. rev-vdW-DF2 made the structures and vibrations, from starts that learned potentials proposed, and r²SCAN+rVV10, optB88-vdW and RPBE are single points on those structures. optB88-vdW is close kin to rev-vdW-DF2, so their agreement shows little. RPBE has no dispersion, so it binds large fragments too weakly, to the slab and to each other. A star marks what is adsorbed. Energies are electronic, with no zero-point energy unless they say so. PET-MAD ran with D3 dispersion. The slab is Ru56Si56, with its lowest 56 atoms held, in a cell of 1.70 nm² by 27.5 Å, with a dipole correction. Its k-mesh is 2×2 shifted for structures and 3×3 for energies, which are extrapolated from a Gaussian smearing of 0.2 eV. Each energy had a search for lower electronic states. rev-vdW-DF2's also tested for a magnet, and the other methods have spin only where it found one. Each layer is the lowest that was found with every copy whole and touching the slab, and with no atom of the slab over about 1.8 Å from its site. It has to repeat with the cell, so an order that doesn't fit is missed. Copies may not come within bonding distance, of about 1.25 single bonds, except by metal, Si or B atoms, or as bare P. Nothing here tests a layer against breaking up, or against a compound of the film. The cell holds only a few copies, and some counts can't pack evenly in it. So where the binding jumps, and by how much, depends on the cell as well as on the ligand. ", "known_errors": ["Against 9 binding energies of H, O and small molecules on Ru, Rh and Ir, derived from measurements, the mean absolute error was 0.33 eV (29% of the mean size) in rev-vdW-DF2, 0.49 (43%) in r²SCAN+rVV10, 0.33 (29%) in optB88-vdW and 0.29 (25%) in RPBE. In rev-vdW-DF2, all of them were too strong. RPBE's error is mostly that of NH₃ and two alkanes, which it binds too weakly or not at all. In rev-vdW-DF2, 7 differences between them of over 0.2 eV (0.61 on average) were 25% off, and 100% had the right sign. So rev-vdW-DF2 missed our pass mark (0.2 eV and 25%, with differences under 50% off and 85% right in sign). Trends between faces are barely tested. No measured case had a halogen, a precursor or a large ligand, or was on Mo or a compound.", "Against the 7 densest layers seen in vacuum on Ru and Rh, the mean absolute error was 0.10 of a layer (17% of the mean size) in rev-vdW-DF2, 0.14 (23%) in r²SCAN+rVV10, 0.10 (17%) in optB88-vdW and 0.08 (14%) in RPBE. Ours end where one more molecule binds by under 30 kT, partly at assumed temperatures, and Cl's and Br's were 56% and 31% too dense in rev-vdW-DF2, though slow sticking may limit the measured ones. Against 2 measured falls of binding with coverage on Ru, the mean absolute error was 0.18 eV (41% of the mean size) in rev-vdW-DF2, 0.15 (34%) in r²SCAN+rVV10, 0.18 (40%) in optB88-vdW and 0.07 (16%) in RPBE. So rev-vdW-DF2 met our pass mark (20% in the layers, and 0.2 eV and 50% in the falls). No measured case was of a large ligand, or on Mo or a compound.", "For 42 random fragments and faces, a search twice as long from another seed differed by 0.010 eV a copy on average over 216 counts (4% of their mean change with coverage), and 0.24 at worst, where no atom of the slab had moved by over 0.8 Å. Where one had, it was 0.037 eV a copy on average over 69 counts (11% of their mean change with coverage), and 0.23 at worst.", "In 54 random cases with no spin in the narrower cells, VASP's r²SCAN+rVV10 gave the changes in a copy's mean energy with coverage within 0.011 eV of this program's on average (2.4% of their mean size), and 0.05 eV at worst."], "search": "At each count the learned potential PET-MAD began 48 to 96 relaxations, of ordered and random arrangements and of changes to the lowest. Another learned potential also ranked the lowest, with short anneals. DFT relaxed up to 5 of each count, and a lower one may exist.", "reaction": "5 CH4(g) + 2 H2O(g) → acac* + 8.5 H2(g)", "how_to_read": "A further copy's energy is the mean for those added since the row before. Structures have z from the clean slab's highest atom, and leave out H. Distances between copies leave out H.", "clean_face_in_rev-vdW-DF2": {"sides_Å": [[14.36, 0.0], [-4.79, 11.84]], "repeats_of_its_smallest_cell": 14, "work_function_eV": 5.13, "highest_atoms_Å": "Si 8.38 8.46 -2.10; Si 10.77 5.08 -2.10; Si 13.16 1.69 -2.10; Si 5.98 6.77 -2.10; Si 8.38 3.39 -2.10; Si 10.77 0.00 -2.10; Si 1.20 8.46 -2.10; Si 3.59 5.08 -2.10; Si 5.98 1.69 -2.10; Si 3.59 10.15 -2.10; Si -1.20 6.77 -2.10; Si 1.20 3.39 -2.10; Si 3.59 0.00 -2.10; Si -3.59 10.15 -2.10; Ru 5.98 9.30 -2.20; Ru 8.37 5.92 -2.20; Ru 10.77 2.54 -2.20; Ru 3.59 7.61 -2.20; Ru 5.98 4.23 -2.20; Ru 8.38 0.85 -2.20; Ru -1.20 9.31 -2.20; Ru 1.20 5.92 -2.20; Ru 3.59 2.54 -2.20; Ru 1.20 11.00 -2.20; Ru 10.77 7.61 -2.20; Ru -1.20 4.23 -2.20; Ru 1.19 0.84 -2.20; Ru 8.37 11.00 -2.20; Si 7.18 10.15 0.00; Si 9.57 6.77 0.00; Si 11.97 3.39 0.00; Si 4.79 8.46 0.00; Si 7.18 5.08 0.00; Si 9.57 1.69 0.00; Si 0.00 10.15 0.00; Si 2.39 6.77 0.00; Si 4.79 3.38 0.00; Si 7.18 0.00 0.00; Si -2.39 8.46 0.00; Si 0.00 5.08 0.00; Si 2.39 1.69 0.00; Si 0.00 0.00 0.00; Ru 7.18 7.62 -0.16; Ru 9.57 4.23 -0.16; Ru 11.97 0.85 -0.16; Ru 4.79 5.92 -0.16; Ru 7.18 2.54 -0.16; Ru 4.79 11.00 -0.16; Ru 0.00 7.62 -0.16; Ru 2.40 4.23 -0.17; Ru 4.79 0.85 -0.16; Ru 2.40 9.31 -0.16; Ru -2.39 5.92 -0.16; Ru 0.00 2.54 -0.17; Ru -2.39 11.00 -0.16; Ru 9.57 9.31 -0.16"}, "layers": [{"copies": 1, "per_nm²": 0.6, "each_further_copy_eV": {"rev-vdW-DF2": 4.5, "r²SCAN+rVV10": 5.15, "optB88-vdW": 4.3, "RPBE": 6.73, "range": "2.43 eV, 47% of their mean size (0.85 eV without RPBE)", "signs": "agree"}, "in_rev-vdW-DF2": {"copies_by_their_bonds": {"C to 1 Ru (×2); O to 1 Ru; O to 1 Si": 1}, "bonds_to_the_slab_Å": {"C–Ru": "2.25 to 2.36", "O–Ru": "2.18", "O–Si": "1.74"}, "mean_bader_charge_e": -0.94, "work_function_eV": 4.46, "largest_move_of_a_slab_atom_Å": 0.49, "structure_Å": "C 0.75 10.01 3.92; C 1.07 9.29 2.64; O 2.13 9.60 2.04; C 0.14 8.24 2.21; C 0.65 6.89 2.18; C -0.10 5.83 2.95; O 2.01 6.67 2.15"}}, {"copies": 2, "per_nm²": 1.2, "each_further_copy_eV": {"rev-vdW-DF2": 4.41, "r²SCAN+rVV10": 5.05, "optB88-vdW": 4.18, "RPBE": 6.72, "range": "2.54 eV, 50% of their mean size (0.87 eV without RPBE)", "signs": "agree"}, "mean_of_all_copies_eV": {"rev-vdW-DF2": 4.45, "r²SCAN+rVV10": 5.1, "optB88-vdW": 4.24, "RPBE": 6.73}, "in_rev-vdW-DF2": {"copies_by_their_bonds": {"C to 1 Ru (×2); O to 1 Ru; O to 1 Si": 2}, "bonds_to_the_slab_Å": {"C–Ru": "2.25 to 2.34", "O–Ru": "2.17", "O–Si": "1.74"}, "to_the_nearest_other_copy_Å": "3.10", "mean_bader_charge_e": -0.98, "work_function_eV": 3.99, "largest_move_of_a_slab_atom_Å": 0.51, "structure_Å": "C -1.65 8.40 3.88; C -1.32 7.65 2.62; O -0.27 7.94 2.02; C -2.25 6.59 2.20; C -1.75 5.23 2.18; C -2.50 4.18 2.96; O -0.38 5.01 2.17; C 4.05 8.52 3.87; C 3.71 9.27 2.62; O 2.66 8.98 2.02; C 4.64 10.33 2.20; C 4.14 11.69 2.18; C 4.89 12.74 2.96; O 2.78 11.91 2.17"}}, {"copies": 3, "per_nm²": 1.8, "each_further_copy_eV": {"rev-vdW-DF2": 4.5, "r²SCAN+rVV10": 5.31, "optB88-vdW": 4.2, "RPBE": 7.42, "range": "3.22 eV, 60% of their mean size (1.11 eV without RPBE)", "signs": "agree"}, "mean_of_all_copies_eV": {"rev-vdW-DF2": 4.47, "r²SCAN+rVV10": 5.17, "optB88-vdW": 4.23, "RPBE": 6.96}, "in_rev-vdW-DF2": {"copies_by_their_bonds": {"C to 1 Ru (×2); O to 1 Si (×2)": 2, "C to 1 Ru (×2); O to 1 Ru; O to 1 Si": 1}, "bonds_to_the_slab_Å": {"C–Ru": "2.23 to 2.38", "O–Ru": "2.16", "O–Si": "1.70 to 1.79"}, "to_the_nearest_other_copy_Å": "3.04 to 3.08", "mean_bader_charge_e": -1.4, "work_function_eV": 4.07, "largest_move_of_a_slab_atom_Å": 0.49, "structure_Å": "C 3.19 6.44 4.01; C 3.44 5.84 2.65; O 4.46 6.22 2.03; C 2.52 4.80 2.20; C 3.04 3.46 2.17; C 2.30 2.39 2.93; O 4.40 3.25 2.14; C 7.17 7.42 3.15; C 8.12 7.65 1.99; O 9.05 6.56 1.93; C 9.00 8.87 2.14; C 8.51 10.14 2.45; C 9.27 11.15 3.25; O 7.25 10.48 2.15; C -2.37 5.69 3.13; C -1.43 5.95 1.96; O -0.50 4.85 1.85; C -0.55 7.16 2.12; C -1.01 8.45 2.39; C -0.26 9.45 3.19; O -2.27 8.79 2.08"}}, {"copies": 4, "per_nm²": 2.4, "each_further_copy_eV": {"rev-vdW-DF2": 4.67, "r²SCAN+rVV10": 5.17, "optB88-vdW": 4.58, "RPBE": 7.6, "range": "3.02 eV, 55% of their mean size (0.59 eV without RPBE)", "signs": "agree"}, "mean_of_all_copies_eV": {"rev-vdW-DF2": 4.52, "r²SCAN+rVV10": 5.17, "optB88-vdW": 4.32, "RPBE": 7.12}, "in_rev-vdW-DF2": {"copies_by_their_bonds": {"C to 1 Ru (×2); O to 1 Ru; O to 1 Si": 1, "C to 1 Ru (×2); O to 1 Ru and 1 Si; O to 1 Si": 1, "C to 1 Ru; C to 1 Si; O to 1 Ru; O to 1 Ru and 1 Si": 1, "C to 1 Ru (×2); O to 1 Si (×2)": 1}, "bonds_to_the_slab_Å": {"C–Ru": "2.18 to 2.33", "C–Si": "1.97", "O–Ru": "2.17 to 2.29", "O–Si": "1.71 to 1.90"}, "to_the_nearest_other_copy_Å": "2.79 to 3.03", "mean_bader_charge_e": -1.42, "work_function_eV": 3.69, "largest_move_of_a_slab_atom_Å": 0.47, "structure_Å": "C 3.26 6.44 4.03; C 3.50 5.83 2.68; O 4.54 6.15 2.06; C 2.53 4.84 2.21; C 3.00 3.48 2.17; C 2.22 2.44 2.94; O 4.36 3.23 2.16; C 7.02 7.85 3.14; C 7.98 7.93 1.98; O 8.44 6.72 1.53; C 9.07 8.94 2.08; C 8.70 10.28 2.32; C 9.52 11.24 3.12; O 7.46 10.67 2.02; C 9.79 1.01 2.91; C 8.85 1.23 1.73; O 8.23 -0.05 1.40; C 7.75 2.22 1.99; C 8.17 3.53 2.43; C 7.39 4.21 3.52; O 9.24 4.10 2.03; C -2.41 5.74 3.15; C -1.43 5.96 2.01; O -0.49 4.86 1.98; C -0.54 7.17 2.16; C -1.00 8.46 2.44; C -0.25 9.47 3.23; O -2.26 8.81 2.13"}}, {"copies": 5, "per_nm²": 2.9, "each_further_copy_eV": {"rev-vdW-DF2": 4.96, "r²SCAN+rVV10": 5.53, "optB88-vdW": 4.6, "RPBE": 7.69, "range": "3.09 eV, 54% of their mean size (0.93 eV without RPBE)", "signs": "agree"}, "mean_of_all_copies_eV": {"rev-vdW-DF2": 4.61, "r²SCAN+rVV10": 5.24, "optB88-vdW": 4.37, "RPBE": 7.23}, "in_rev-vdW-DF2": {"copies_by_their_bonds": {"C to 1 Ru (×2); O to 1 Ru; O to 1 Si": 2, "C to 1 Ru (×2); O to 1 Ru and 1 Si; O to 1 Si": 1, "C to 1 Ru; C to 1 Si; O to 1 Ru; O to 1 Ru and 1 Si": 1, "C to 1 Ru; H to 1 Ru; O to 1 Si (×2)": 1}, "bonds_to_the_slab_Å": {"C–Ru": "2.21 to 2.51", "C–Si": "1.97", "H–Ru": "1.96", "O–Ru": "2.17 to 2.35", "O–Si": "1.75 to 1.85"}, "to_the_nearest_other_copy_Å": "2.69 to 2.75", "mean_bader_charge_e": -1.24, "work_function_eV": 3.11, "largest_move_of_a_slab_atom_Å": 0.45, "structure_Å": "C 3.50 6.08 4.16; C 3.65 5.64 2.73; O 4.69 5.94 2.11; C 2.60 4.78 2.20; C 3.00 3.39 2.11; C 2.21 2.38 2.91; O 4.36 3.10 2.09; C 7.23 7.79 3.24; C 8.08 7.91 2.00; O 8.55 6.71 1.55; C 9.14 8.96 2.07; C 8.73 10.28 2.33; C 9.53 11.27 3.11; O 7.47 10.64 2.07; C 9.81 1.09 2.90; C 8.86 1.27 1.72; O 8.26 -0.02 1.43; C 7.73 2.24 1.98; C 8.12 3.54 2.41; C 7.32 4.20 3.51; O 9.18 4.13 2.02; C 4.03 9.64 4.32; C 3.62 9.24 2.94; O 4.57 8.68 2.26; C 2.33 9.42 2.39; C 1.29 10.24 2.88; C 1.35 11.08 4.12; O 0.19 10.39 2.21; C -1.62 8.26 3.91; C -1.31 7.47 2.67; O -0.21 7.69 2.11; C -2.25 6.45 2.22; C -1.68 5.11 2.10; C -2.28 4.04 2.97; O -0.32 4.95 2.00"}}, {"copies": 6, "per_nm²": 3.5, "each_further_copy_eV": {"rev-vdW-DF2": 6.23, "r²SCAN+rVV10": 6.69, "optB88-vdW": 5.75, "RPBE": 8.58, "range": "2.83 eV, 42% of their mean size (0.94 eV without RPBE)", "signs": "agree"}, "mean_of_all_copies_eV": {"rev-vdW-DF2": 4.88, "r²SCAN+rVV10": 5.48, "optB88-vdW": 4.6, "RPBE": 7.46}, "in_rev-vdW-DF2": {"copies_by_their_bonds": {"O to 1 Si": 1, "C to 1 Ru; C to 1 Si; O to 1 Ru; O to 1 Si": 1, "C to 1 Ru (×2); O to 1 Ru and 1 Si; O to 1 Si": 1, "C to 1 Ru (×2); O to 1 Ru; O to 1 Si": 1, "C to 1 Ru; C to 1 Si; O to 1 Ru; O to 1 Ru and 1 Si": 1, "O to 1 Ru; O to 1 Si": 1}, "bonds_to_the_slab_Å": {"C–Ru": "2.18 to 2.27", "C–Si": "1.97 to 1.98", "O–Ru": "2.12 to 2.33", "O–Si": "1.74 to 1.85"}, "to_the_nearest_other_copy_Å": "2.80 to 3.03", "mean_bader_charge_e": -1.27, "work_function_eV": 3.36, "largest_move_of_a_slab_atom_Å": 0.65, "structure_Å": "C 5.48 5.39 3.25; C 5.26 3.93 3.43; O 4.93 3.21 2.37; C 5.41 3.34 4.67; C 5.46 1.92 4.96; C 5.55 1.56 6.44; O 5.49 1.02 4.11; C 11.98 4.18 3.06; C 12.74 3.84 1.79; O 13.41 5.08 1.44; C 13.80 2.74 1.99; C 13.21 1.54 2.57; C 13.48 1.18 4.01; O 12.37 0.81 1.99; C 0.03 7.49 3.05; C 0.48 8.32 1.88; O -0.51 9.15 1.37; C 1.76 9.05 2.01; C 2.95 8.33 2.14; C 4.07 8.81 2.99; O 2.96 7.00 1.86; C 11.15 9.00 2.91; C 9.96 8.58 2.10; O 9.75 7.20 2.15; C 8.81 9.48 2.12; C 7.63 8.82 2.65; C 7.24 9.17 4.06; O 7.02 7.90 2.06; C 9.67 0.87 3.05; C 8.88 1.23 1.80; O 8.23 -0.02 1.43; C 7.81 2.32 2.01; C 8.51 3.46 2.63; C 8.47 3.73 4.11; O 9.30 4.21 2.00; C 2.29 5.17 4.48; C 2.32 4.03 3.47; O 2.28 4.31 2.25; C 2.38 2.73 4.08; C 2.43 1.47 3.53; C 2.54 0.27 4.43; O 2.34 1.15 2.27"}}, {"copies": 7, "per_nm²": 4.1, "each_further_copy_eV": {"rev-vdW-DF2": 6.16, "r²SCAN+rVV10": 7.05, "optB88-vdW": 5.81, "RPBE": 8.63, "range": "2.82 eV, 41% of their mean size (1.24 eV without RPBE)", "signs": "agree"}, "mean_of_all_copies_eV": {"rev-vdW-DF2": 5.06, "r²SCAN+rVV10": 5.71, "optB88-vdW": 4.78, "RPBE": 7.62}, "in_rev-vdW-DF2": {"copies_by_their_bonds": {"O to 1 Si": 2, "C to 1 Ru (×2); O to 1 Ru; O to 1 Si": 2, "C to 1 Ru (×2); O to 1 Ru and 1 Si; O to 1 Si": 1, "C to 1 Ru; H to 1 Ru; O to 1 Si (×2)": 1, "C to 1 Ru; C to 1 Si; O to 1 Ru; O to 1 Ru and 1 Si": 1}, "bonds_to_the_slab_Å": {"C–Ru": "2.19 to 2.34", "C–Si": "1.96", "H–Ru": "1.80", "O–Ru": "2.14 to 2.29", "O–Si": "1.74 to 1.89"}, "to_the_nearest_other_copy_Å": "2.57 to 3.03", "mean_bader_charge_e": -1.09, "work_function_eV": 3.76, "largest_move_of_a_slab_atom_Å": 0.68, "structure_Å": "C 5.33 9.58 4.40; C 4.18 8.99 3.63; O 4.50 8.52 2.42; C 2.90 8.90 4.10; C 2.38 9.11 5.43; C 3.26 9.35 6.65; O 1.15 9.05 5.62; C -1.53 7.83 4.09; C -1.32 7.38 2.67; O -0.31 7.77 2.05; C -2.25 6.39 2.16; C -1.66 5.07 2.05; C -2.22 4.00 2.95; O -0.28 4.95 1.93; C 0.44 2.13 3.34; C -0.43 0.92 3.36; O -0.27 0.09 2.33; C -1.40 0.59 4.27; C -1.83 1.18 5.52; C -0.99 2.20 6.28; O -2.91 0.81 6.02; C -2.40 11.10 3.31; C -1.69 11.26 2.00; O -1.42 10.05 1.41; C -0.47 12.15 2.07; C 0.65 11.41 2.60; C 1.33 11.81 3.87; O 0.96 10.27 2.08; C 1.74 5.87 4.29; C 2.18 5.73 2.87; O 2.05 6.75 2.14; C 2.79 4.55 2.28; C 3.90 4.00 2.94; C 4.29 4.23 4.38; O 4.75 3.25 2.28; C 9.82 0.80 2.78; C 8.86 1.14 1.65; O 8.18 -0.11 1.31; C 7.79 2.20 1.93; C 8.49 3.29 2.59; C 8.35 3.48 4.08; O 9.35 3.99 2.01; C 8.89 9.04 4.21; C 8.76 8.99 2.71; O 9.77 9.23 2.03; C 7.55 8.39 2.16; C 7.75 6.95 2.05; C 6.85 6.09 2.91; O 9.07 6.54 1.99"}}, {"copies": 8, "per_nm²": 4.7, "mean_of_all_copies_eV": {"rev-vdW-DF2": 5.56, "r²SCAN+rVV10": 6.16, "optB88-vdW": 5.24, "RPBE": 8.16}, "in_rev-vdW-DF2": {"copies_by_their_bonds": {"O to 1 Si": 2, "C to 1 Ru; C to 1 Si; O to 1 Ru; O to 1 Si": 2, "O to 1 Ru; O to 1 Si": 1, "C to 1 Ru; H to 1 Ru; O to 1 Ru; O to 1 Si": 1, "C to 1 Ru; C to 1 Ru and 1 Si; O to 1 Ru and 1 Si; O to 1 Si": 1, "O to 1 Ru": 1}, "bonds_to_the_slab_Å": {"C–Ru": "2.16 to 2.38", "C–Si": "1.97 to 2.40", "H–Ru": "1.92", "O–Ru": "2.11 to 2.26", "O–Si": "1.67 to 1.91"}, "to_the_nearest_other_copy_Å": "2.45 to 2.87", "mean_bader_charge_e": -1.07, "work_function_eV": 4.57, "largest_move_of_a_slab_atom_Å": 0.91, "structure_Å": "C 1.47 9.30 3.93; C 0.26 8.67 3.25; O 0.36 8.02 2.17; C -0.88 8.72 4.07; C -2.15 8.29 3.80; C -3.01 8.08 5.02; O -2.64 8.06 2.60; C 10.16 2.64 3.87; C 11.04 2.33 2.71; O 11.53 3.41 2.15; C 11.23 1.07 2.15; C 10.50 -0.07 2.71; C 10.69 -0.45 4.15; O 9.70 -0.76 2.03; C 7.32 5.74 3.10; C 8.76 5.86 3.40; O 9.59 6.21 2.42; C 9.26 5.65 4.67; C 8.46 5.29 5.83; C 8.98 5.72 7.19; O 7.37 4.70 5.77; C 4.17 5.49 2.73; C 3.67 6.30 1.57; O 2.33 5.78 1.27; C 3.31 7.81 1.90; C 4.49 8.27 2.60; C 4.64 8.31 4.08; O 5.51 8.46 1.87; C 3.74 3.24 5.13; C 2.41 2.55 4.83; O 1.93 1.86 5.75; C 1.77 2.71 3.54; C 0.44 2.38 3.31; C -0.50 2.04 4.45; O -0.16 2.35 2.16; C 8.77 9.06 3.09; C 8.83 9.92 1.86; O 7.45 10.27 1.63; C 9.52 11.30 2.08; C 10.84 11.15 2.69; C 11.03 11.18 4.17; O 11.86 10.96 1.99; C 1.01 5.86 4.24; C -0.30 5.39 3.72; O -0.40 5.20 2.41; C -1.35 5.08 4.54; C -1.25 5.12 6.00; C -2.23 4.26 6.78; O -0.40 5.77 6.62; C 4.46 0.79 2.83; C 5.31 0.13 1.76; O 5.10 -1.27 1.71; C 6.85 0.25 2.02; C 7.15 1.52 2.68; C 7.19 1.56 4.19; O 7.27 2.59 2.04"}}], "denser_layers": "The search stopped once further copies bound over 3.5 eV more weakly than a lone one on PET-MAD. Beyond 7 in the cell further copies bind over 3.5 eV more weakly than a lone one in rev-vdW-DF2, so those rows are forced packings. A real layer may saturate well before that, or take up more by rebuilding the face further.", "whether_the_methods_agree_on_further_copies": {"margin_eV": 0.05, "on_each_member's_sign": {"agree": 7, "disagree": 0}, "on_each_pair's_order": {"agree": 14, "disagree": 3, "too_close_to_tell": 4}}, "doubts": ["Some of these results are doubtful; see the notes after them."], "notes_on_the_results": {"doubts": ["With 8 in the cell, atoms of the slab move by up to 0.9 Å, which the listed structures don't show. So those energies include a lifting of atoms or a rebuilding of the face, which wasn't searched for itself. They can lie several eV a cell above the lowest, so no further copy's energy is listed between such a row and the next."]}, "run_times": ["a search for a fragment's layers with the learned potential PET-MAD (238 atoms): 7,185 s on 16 vCPUs (AMD EPYC).", "anneals by molecular dynamics, and relaxations with a learned potential, and not DFT, 8 runs (126 to 224 atoms): 108 to 167 s each on one shared H100.", "relaxations with a learned potential, and not DFT, 8 runs (126 to 224 atoms): 2 to 4 s each on one shared H100.", "rev-vdW-DF2 relaxation of a slab in our DFT code, 34 runs (112 to 224 atoms): 51 to 1,929 s each on 16 vCPUs (AMD EPYC, Intel Xeon).", "rev-vdW-DF2 single point on a slab in our DFT code, with a search for lower electronic states, 8 runs (112 to 196 atoms): 35 to 1,130 s each on 16 vCPUs (AMD EPYC).", "r²SCAN+rVV10 single point on a slab in our DFT code, with a search for lower electronic states, 7 runs (112 to 196 atoms): 280 to 687 s each on 16 vCPUs (AMD EPYC).", "optB88-vdW single point on a slab in our DFT code, with a search for lower electronic states, 7 runs (112 to 196 atoms): 97 to 380 s each on 16 vCPUs (AMD EPYC, Intel Xeon).", "RPBE single point on a slab in our DFT code, with a search for lower electronic states, 7 runs (112 to 196 atoms): 56 to 149 s each on 16 vCPUs (AMD EPYC).", "rev-vdW-DF2 single point on a slab in our DFT code, with a search for lower electronic states, 2 runs (210 to 224 atoms): 523 to 677 s each on 32 vCPUs (AMD EPYC, Intel Xeon).", "r²SCAN+rVV10 single point on a slab in our DFT code, with a search for lower electronic states, 2 runs (210 to 224 atoms): 271 to 467 s each on 32 vCPUs (AMD EPYC, Intel Xeon).", "optB88-vdW single point on a slab in our DFT code, with a search for lower electronic states, 2 runs (210 to 224 atoms): 82 to 159 s each on 32 vCPUs (Intel Xeon).", "RPBE single point on a slab in our DFT code, with a search for lower electronic states, 2 runs (210 to 224 atoms): 94 to 217 s each on 32 vCPUs (Intel Xeon)."]}